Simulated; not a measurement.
{"formula": "Sr3B2S6", "space_group": "C2/c", "property": "surface energy and band edges", "of": {"face": "(1 1 0)", "termination": "Sr, with S at 0.58 Å beneath it as cut"}, "method": {"name": "r²SCAN on a slab, with HSE06 for the band edges that are marked so", "program": "dft", "known_error": "In our tests on ten faces, ionisation energies were on average 0.4 eV off in HSE06 and 0.8 in r²SCAN, and up to 1.1 and 1.7 too low (MgO), and seven faces' affinities 0.3 and 0.4 eV off on average, and up to 0.9 and 1.2; the surface energy is untested."}, "notes": ["The cut isn't flat, but goes round some atoms.", "The cut breaks 12.9 Sr–S (3.03 to 3.20 Å) bonds per nm², for the two new faces together.", "The slab is bare and stoichiometric. A learned potential (PET-OMat) chose its cut and starting positions, from which r²SCAN relaxed it, with its middle held. A reconstruction may have been missed.", "The remaining notes are on the crystal's structure and ground state.", "The gap in r²SCAN is typically 20 to 30% too narrow, by our tests."], "values": {"surface_energy_J_per_m2": 0.41, "ionisation_energy_eV": 4.55, "electron_affinity_eV": 1.89, "ionisation_energy_hse06_eV": 4.97, "electron_affinity_hse06_eV": 1.67, "gap_at_face_eV": 2.66, "tensile_surface_stress_averaged_over_directions_N_per_m": 0.4, "outer_atoms_move_out_from_slab_middle_A": {"Sr": -0.34}}, "structure": {"cell": {"a": 10.241, "b": 6.646, "c": 15.512, "beta": 102.3}, "sites": [["Sr", "4e", 0, 0.0192, 0.25], ["Sr", "8f", 0.1628, 0.4862, 0.5868], ["B", "8f", 0.1386, 0.3967, 0.8649], ["S", "8f", 0.0744, 0.2027, 0.9294], ["S", "8f", 0.111, 0.3416, 0.3923], ["S", "8f", 0.2218, 0.3069, 0.7801]], "relaxed_in": "r²SCAN", "starting_structure": "a measured one from the Crystallography Open Database", "slab": {"atoms": 66, "thickness_A": 16.6, "surface_cell": {"a": 6.1, "b": 15.51, "gamma": 79.7}}}, "ground_state": {"method": "r²SCAN", "program": "dft", "energy_above_hull_meV_per_atom": 0, "magnetic_order": "none"}, "run_times": {"this_property": ["The learned potential PET-OMat, first guess at the structure, which DFT may not use (22 atoms): 11 s on 4 vCPUs (AMD EPYC).", "The learned potential PET-OMat, screening and relaxations of candidate slabs, 3 runs (at most 128 atoms): from 53 s (1 face) to 8.5 min (15 faces) on 16 vCPUs, summing to 11 min.", "r²SCAN relaxation in a fixed cell, 6 runs (cell with vacuum): from 10 s (22 atoms, 9 k-points, 4 steps) to 52 s (110 atoms, 3 k-points, 5 steps) on 16 vCPUs (AMD EPYC), summing to 3.0 min.", "r²SCAN single point, 8 runs: from 9 s (22 atoms, 16 k-points, cell with vacuum) to 70 s (110 atoms, 8 k-points, cell with vacuum) on 16 vCPUs (AMD EPYC), summing to 4.0 min.", "r²SCAN single point, 4 runs: from 15 s (22 atoms, 4 k-points, cell with vacuum) to 31 s (44 atoms, 2 k-points, cell with vacuum) on 4 vCPUs (AMD EPYC), summing to 92 s.", "r²SCAN single point with band energies, 3 runs (cell with vacuum): from 50 s (44 atoms, 16 k-points, bands at 20 k-points) to 2.2 min (110 atoms, 8 k-points, bands at 14 k-points) on 16 vCPUs (AMD EPYC), summing to 4.4 min.", "r²SCAN single point with band energies, 2 runs (22 atoms, bands at 1 k-point): 15 s (15 k-points) and 21 s (30 k-points) on 4 vCPUs (AMD EPYC).", "HSE06 single point with band energies (22 atoms, 30 k-points, bands at 4 k-points): 25 s on 32 vCPUs (AMD EPYC).", "HSE06 single point, 3 runs (cell with vacuum): from 14 s (22 atoms, 4 k-points) to 74 s (66 atoms, 2 k-points) on 16 vCPUs (AMD EPYC), summing to 2.0 min.", "Together these used 6.8 vCPU-hours.", "These runs were for 3 cuts of its faces together."]}}